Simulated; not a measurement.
{"series": "Responses to fields and strains: Hf0.5Zr0.5O2 with n uncompensated anion vacancies, in a cell of 32 formula units, as a (111) film at -2% strain", "what_changes": "the number n", "about": "These values are gathered from the members' own records, and the series may have further members that aren't given here. A pair of members is compared in the methods that have both. The methods disagree on it if two put it in opposite orders, each by more than any stated margin, and it's otherwise too close to tell if one is within that margin. Signs are counted likewise. A percentage is null where the mean size is within the margin. Agreement between methods doesn't show that they're right.", "quantities": [{"quantity": "the polar phase's static permittivity normal to the film", "methods_and_checks": ["DFT, for one domain at 0 K, from structures that the learned potential PET-MAD proposed. Each functional has its own relaxations. Against measurements, the static permittivity of stress-free cells in r²SCAN+rVV10 had errors of −31 to +145% (8 values) in HfO2 and its alloys and −11 to +27% (6 values) in ZrO2 and its alloys."], "members": [{"member": "n = 0 (Hf16Zr16O64)", "r²SCAN+rVV10": 23.0, "r²SCAN": 23.8, "PBEsol": 24.4, "LDA": 22.9}, {"member": "n = 1 (Hf16Zr16O63)", "r²SCAN+rVV10": 23.3, "r²SCAN": 24.1, "PBEsol": 24.6, "LDA": 23.1}, {"member": "n = 2 (Hf16Zr16O62)", "r²SCAN+rVV10": 23.0, "r²SCAN": 23.7, "PBEsol": 24.3, "LDA": 22.8}], "agreement": {"margin": 0.2, "all methods": {"on_each_member's_sign": {"agree": 3, "disagree": 0}, "on_each_pair's_order": {"agree": 1, "disagree": 0, "too_close_to_tell": 2}}, "r²SCAN against r²SCAN+rVV10": {"on_each_member's_sign": {"agree": 3, "disagree": 0}, "on_each_pair's_order": {"agree": 2, "disagree": 0, "too_close_to_tell": 1}, "mean_difference": 0.767, "mean_absolute_difference_as_percent_of_the_mean_size": 3.3, "mean_absolute_difference_in_changes_between_members_as_percent_of_their_mean_size": 33.3}, "PBEsol against r²SCAN+rVV10": {"on_each_member's_sign": {"agree": 3, "disagree": 0}, "on_each_pair's_order": {"agree": 1, "disagree": 0, "too_close_to_tell": 2}, "mean_difference": 1.33, "mean_absolute_difference_as_percent_of_the_mean_size": 5.8, "mean_absolute_difference_in_changes_between_members_as_percent_of_their_mean_size": 33.3}, "LDA against r²SCAN+rVV10": {"on_each_member's_sign": {"agree": 3, "disagree": 0}, "on_each_pair's_order": {"agree": 1, "disagree": 0, "too_close_to_tell": 2}, "mean_difference": -0.167, "mean_absolute_difference_as_percent_of_the_mean_size": 0.7, "mean_absolute_difference_in_changes_between_members_as_percent_of_their_mean_size": 33.3}}}, {"quantity": "the polar phase's e33, in C/m²", "methods_and_checks": ["DFT, for one domain at 0 K, from structures that the learned potential PET-MAD proposed. Each functional has its own relaxations. Signs are for an axis along the polarisation, as counted from the fluorite structure. This quantity wasn't checked against measurements in HfO2 or ZrO2."], "members": [{"member": "n = 0 (Hf16Zr16O64)", "r²SCAN+rVV10": -1.94, "r²SCAN": -1.72, "PBEsol": -1.85, "LDA": -2.11}, {"member": "n = 1 (Hf16Zr16O63)", "r²SCAN+rVV10": -2.18, "r²SCAN": -1.92, "PBEsol": -2.07, "LDA": -2.36}, {"member": "n = 2 (Hf16Zr16O62)", "r²SCAN+rVV10": -2.4, "r²SCAN": -2.12, "PBEsol": -2.27, "LDA": -2.59}], "agreement": {"margin": 0.015, "all methods": {"on_each_member's_sign": {"agree": 3, "disagree": 0}, "on_each_pair's_order": {"agree": 3, "disagree": 0}}, "r²SCAN against r²SCAN+rVV10": {"on_each_member's_sign": {"agree": 3, "disagree": 0}, "on_each_pair's_order": {"agree": 3, "disagree": 0}, "mean_difference": 0.253, "mean_absolute_difference_as_percent_of_the_mean_size": 11.7, "mean_absolute_difference_in_changes_between_members_as_percent_of_their_mean_size": 13.0}, "PBEsol against r²SCAN+rVV10": {"on_each_member's_sign": {"agree": 3, "disagree": 0}, "on_each_pair's_order": {"agree": 3, "disagree": 0}, "mean_difference": 0.11, "mean_absolute_difference_as_percent_of_the_mean_size": 5.1, "mean_absolute_difference_in_changes_between_members_as_percent_of_their_mean_size": 8.7}, "LDA against r²SCAN+rVV10": {"on_each_member's_sign": {"agree": 3, "disagree": 0}, "on_each_pair's_order": {"agree": 3, "disagree": 0}, "mean_difference": -0.18, "mean_absolute_difference_as_percent_of_the_mean_size": 8.3, "mean_absolute_difference_in_changes_between_members_as_percent_of_their_mean_size": 4.3}}}, {"quantity": "the polar phase's d33 with its plane clamped, in pm/V", "methods_and_checks": ["DFT, for one domain at 0 K, from structures that the learned potential PET-MAD proposed. Each functional has its own relaxations. Signs are for an axis along the polarisation, as counted from the fluorite structure. This quantity wasn't checked against measurements in HfO2 or ZrO2."], "members": [{"member": "n = 0 (Hf16Zr16O64)", "r²SCAN+rVV10": -3.1, "r²SCAN": -3.34, "PBEsol": -3.06, "LDA": -2.74}, {"member": "n = 1 (Hf16Zr16O63)", "r²SCAN+rVV10": -3.8, "r²SCAN": -4.06, "PBEsol": -3.63, "LDA": -3.34}, {"member": "n = 2 (Hf16Zr16O62)", "r²SCAN+rVV10": -3.81, "r²SCAN": -3.95, "PBEsol": -3.65, "LDA": -3.48}], "agreement": {"margin": 0.05, "all methods": {"on_each_member's_sign": {"agree": 3, "disagree": 0}, "on_each_pair's_order": {"agree": 2, "disagree": 1}}, "r²SCAN against r²SCAN+rVV10": {"on_each_member's_sign": {"agree": 3, "disagree": 0}, "on_each_pair's_order": {"agree": 2, "disagree": 0, "too_close_to_tell": 1}, "mean_difference": -0.213, "mean_absolute_difference_as_percent_of_the_mean_size": 6.0, "mean_absolute_difference_in_changes_between_members_as_percent_of_their_mean_size": 16.9}, "PBEsol against r²SCAN+rVV10": {"on_each_member's_sign": {"agree": 3, "disagree": 0}, "on_each_pair's_order": {"agree": 2, "disagree": 0, "too_close_to_tell": 1}, "mean_difference": 0.123, "mean_absolute_difference_as_percent_of_the_mean_size": 3.5, "mean_absolute_difference_in_changes_between_members_as_percent_of_their_mean_size": 18.3}, "LDA against r²SCAN+rVV10": {"on_each_member's_sign": {"agree": 3, "disagree": 0}, "on_each_pair's_order": {"agree": 2, "disagree": 0, "too_close_to_tell": 1}, "mean_difference": 0.383, "mean_absolute_difference_as_percent_of_the_mean_size": 10.7, "mean_absolute_difference_in_changes_between_members_as_percent_of_their_mean_size": 18.3}}}, {"quantity": "the tetragonal phase's static permittivity normal to the film, with its fourfold axis at about 55° to the film's normal", "methods_and_checks": ["DFT, for one domain at 0 K, from structures that the learned potential PET-MAD proposed. Each functional has its own relaxations. Against measurements, the static permittivity of stress-free cells in r²SCAN+rVV10 had errors of −31 to +145% (8 values) in HfO2 and its alloys and −11 to +27% (6 values) in ZrO2 and its alloys."], "members": [{"member": "n = 0 (Hf16Zr16O64)", "note": "In every method the tetragonal cell has distorted with the cell's own period, and only 0% of the Hf and Zr that could have eight bonds keep them. That can halve its permittivity.", "r²SCAN+rVV10": 19.4, "r²SCAN": 19.0, "PBEsol": 19.4, "LDA": 20.4}, {"member": "n = 1 (Hf16Zr16O63)", "note": "In every method the tetragonal cell has distorted with the cell's own period, and only 0% of the Hf and Zr that could have eight bonds keep them. That can halve its permittivity.", "r²SCAN+rVV10": 20.2, "r²SCAN": 19.4, "PBEsol": 19.8, "LDA": 22.3}, {"member": "n = 2 (Hf16Zr16O62)", "note": "In r²SCAN+rVV10, r²SCAN and PBEsol the tetragonal cell has distorted with the cell's own period, and only 4 to 75% of the Hf and Zr that could have eight bonds keep them. That can halve its permittivity. The other methods are in a less distorted form. The tetragonal phase's ions don't respond linearly to fields of ±1 MV/cm in r²SCAN+rVV10, so its linear values may hold only for much smaller ones. The tetragonal phase's atoms moved further after its cell was relaxed, which leaves a stress of 1.1 GPa in r²SCAN+rVV10 and 1.7 GPa in PBEsol.", "r²SCAN+rVV10": 52.7, "r²SCAN": 23.9, "PBEsol": 45.0, "LDA": 95.2}], "agreement": {"margin": 0.2, "all methods": {"on_each_member's_sign": {"agree": 3, "disagree": 0}, "on_each_pair's_order": {"agree": 3, "disagree": 0}}, "r²SCAN against r²SCAN+rVV10": {"on_each_member's_sign": {"agree": 3, "disagree": 0}, "on_each_pair's_order": {"agree": 3, "disagree": 0}, "mean_difference": -10.0, "mean_absolute_difference_as_percent_of_the_mean_size": 32.5, "mean_absolute_difference_in_changes_between_members_as_percent_of_their_mean_size": 85.3}, "PBEsol against r²SCAN+rVV10": {"on_each_member's_sign": {"agree": 3, "disagree": 0}, "on_each_pair's_order": {"agree": 3, "disagree": 0}, "mean_difference": -2.7, "mean_absolute_difference_as_percent_of_the_mean_size": 8.8, "mean_absolute_difference_in_changes_between_members_as_percent_of_their_mean_size": 23.1}, "LDA against r²SCAN+rVV10": {"on_each_member's_sign": {"agree": 3, "disagree": 0}, "on_each_pair's_order": {"agree": 3, "disagree": 0}, "mean_difference": 15.2, "mean_absolute_difference_as_percent_of_the_mean_size": 49.4, "mean_absolute_difference_in_changes_between_members_as_percent_of_their_mean_size": 124.6}}}, {"quantity": "the monoclinic phase's static permittivity normal to the film, with its long axis (when stress-free) at about 55° to the film's normal, its twofold axis at about 55° to the film's normal and the normal within its acute angle", "methods_and_checks": ["DFT, for one domain at 0 K, from structures that the learned potential PET-MAD proposed. Each functional has its own relaxations. Against measurements, the static permittivity of stress-free cells in r²SCAN+rVV10 had errors of −31 to +145% (8 values) in HfO2 and its alloys and −11 to +27% (6 values) in ZrO2 and its alloys."], "members": [{"member": "n = 0 (Hf16Zr16O64)", "note": "In every method the monoclinic cell lies 35 to 40% of the way from the pure phase to the tetragonal phase, so its permittivity can be far from an undistorted one's.", "r²SCAN+rVV10": 20.2, "r²SCAN": 20.4, "PBEsol": 20.9, "LDA": 20.4}, {"member": "n = 1 (Hf16Zr16O63)", "note": "In every method the monoclinic cell lies 37 to 43% of the way from the pure phase to the tetragonal phase, so its permittivity can be far from an undistorted one's.", "r²SCAN+rVV10": 20.0, "r²SCAN": 20.1, "PBEsol": 20.6, "LDA": 20.3}], "agreement": {"margin": 0.2, "all methods": {"on_each_member's_sign": {"agree": 2, "disagree": 0}, "on_each_pair's_order": {"agree": 0, "disagree": 0, "too_close_to_tell": 1}}, "r²SCAN against r²SCAN+rVV10": {"on_each_member's_sign": {"agree": 2, "disagree": 0}, "on_each_pair's_order": {"agree": 0, "disagree": 0, "too_close_to_tell": 1}, "mean_difference": 0.15, "mean_absolute_difference_as_percent_of_the_mean_size": 0.7, "mean_absolute_difference_in_changes_between_members_as_percent_of_their_mean_size": null}, "PBEsol against r²SCAN+rVV10": {"on_each_member's_sign": {"agree": 2, "disagree": 0}, "on_each_pair's_order": {"agree": 0, "disagree": 0, "too_close_to_tell": 1}, "mean_difference": 0.65, "mean_absolute_difference_as_percent_of_the_mean_size": 3.2, "mean_absolute_difference_in_changes_between_members_as_percent_of_their_mean_size": null}, "LDA against r²SCAN+rVV10": {"on_each_member's_sign": {"agree": 2, "disagree": 0}, "on_each_pair's_order": {"agree": 0, "disagree": 0, "too_close_to_tell": 1}, "mean_difference": 0.25, "mean_absolute_difference_as_percent_of_the_mean_size": 1.2, "mean_absolute_difference_in_changes_between_members_as_percent_of_their_mean_size": null}}}]}